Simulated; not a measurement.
{"formula": "Y5Sb4Te", "space_group": "I4/mmm", "property": "relaxed structure and formation energy", "method": {"name": "r²SCAN+rVV10", "program": "dft"}, "notes": ["A learned potential took the relaxation's first steps, and DFT finished it. No distortion of lower symmetry was looked for, except any that an order of spins or orbitals brings, so the crystal may be unstable against one.", "The values with spin–orbit coupling rest on a further run, with no atom moved. All the others leave it out.", "The hull is built from a list of measured and predicted phases of these elements, in the same method. Most of those were relaxed by a learned potential and then loosely by DFT, which in a few left the potential's cell as it was.", "In our tests the cohesive energies of 22 transition metals missed by 0.4 eV per atom on average, and a compound carries its elements' errors in proportion.", "The states at the Fermi level are averaged over about 0.1 eV.", "A label such as Y1 counts that element's sites, in the structure's order.", "The formation energy is relative to hcp Y (ferromagnetic in r²SCAN+rVV10, unlike the real metal; the moments lower that metal by about 40 meV per Y atom), rhombohedral Sb and trigonal Te."], "structure": {"cell": {"a": 4.366, "c": 30.872}, "sites": [["Y", "2a", 0, 0, 0], ["Y", "4e", 0, 0, 0.2], ["Y", "4e", 0, 0, 0.3978], ["Sb", "4e", 0, 0, 0.0989], ["Sb", "4e", 0, 0, 0.2996], ["Te", "2b", 0, 0, 0.5]], "relaxed_in": "r²SCAN+rVV10", "before_relaxation": {"source": "a calculated one from the Alexandria database", "space_group": "I4/mmm", "cell": {"a": 4.386, "c": 31.016}, "sites": [["Y", "2a", 0, 0, 0], ["Y", "4e", 0, 0, 0.1999], ["Y", "4e", 0, 0, 0.3978], ["Sb", "4e", 0, 0, 0.099], ["Sb", "4e", 0, 0, 0.2996], ["Te", "2b", 0, 0, 0.5]]}}, "values": {"formation_energy_eV_per_atom": -1.466, "energy_above_hull_meV_per_atom": 12, "cohesive_energy_eV_per_atom": 5.01, "band_gap_eV": 0.0, "states_at_fermi_level_per_eV_per_atom": 0.2, "unenhanced_sommerfeld_coefficient_mJ_per_K2_per_mol_of_atoms": 0.48, "density_g_per_cm3": 5.98, "volume_Å3_per_atom": 29.43, "magnetic_order": "none", "formation_energy_with_spin_orbit_eV_per_atom": -1.465, "band_gap_with_spin_orbit_eV": 0.0, "states_at_fermi_level_with_spin_orbit_per_eV_per_atom": 0.21, "dimensions_of_bonding": 3, "is_polar": false, "nearest_neighbours_Å": {"Y–Sb": 3.03, "Y–Te": 3.09}, "neighbours": {"Y1": "2 Sb at 3.05 Å and 4 Te at 3.09 Å", "Y2": "6 Sb (1 at 3.08, 4 at 3.09 and 1 at 3.12 Å) [octahedron]", "Y3": "5 Sb (1 at 3.03 and 4 at 3.09 Å) and 1 Te at 3.16 Å", "Sb1": "6 Y (1 at 3.05, 4 at 3.09 and 1 at 3.12 Å) [octahedron]", "Sb2": "6 Y (1 at 3.03, 1 at 3.08 and 4 at 3.09 Å) [octahedron]", "Te": "6 Y (4 at 3.09 and 2 at 3.16 Å) [TeY₆ octahedron]"}, "lowest_mixture_of_other_formulas": [{"formula": "Y6Sb5Te", "space_group": "C2/m", "share_of_atoms": 0.8, "formation_energy_eV_per_atom": -1.47, "structure_is_from": "Alexandria"}, {"formula": "Y3Sb2Te", "space_group": "Immm", "share_of_atoms": 0.2, "formation_energy_eV_per_atom": -1.506, "structure_is_from": "OQMD"}], "energy_above_that_mixture_meV_per_atom": 12}, "notes_on_the_results": {"notes": ["Through its 4 Te, Y1 shares edges with 4 Y, and corners with 12 Y (Y–Te–Y 90 to 180°). Through its 1 Te, Y3 shares corners with 5 Y (Y–Te–Y 90 to 180°). That count leaves out Sb.", "Another structure of this formula, one built by analogy with a form of Y₅Bi₄Te, in space group I4/m, lies 11 meV per atom below the crystal. That structure has a formation energy of −1.477 eV per atom and 29.5 Å³ per atom, and is listed with 10 atoms in its primitive cell. On its own mesh of k-points, that structure's gap is zero in r²SCAN+rVV10.", "No lower state came from starting with parallel spins."], "on_the_method": {"known_error": "On compounds with a large volume per atom in our tests, it missed measured formation enthalpies by 0.06 eV per atom and volumes by 1.7% on average. Its competing phases and elements may have used any of our builds. Put on one zero, their energies agreed within 0.13 meV per atom in nine of ten, but about one magnetic run in fifty ended in another state."}}, "run_times": {"relaxation_and_ground_state": ["The learned potential PET-MAD, first guess at the structure, which DFT may not use (10 atoms): 17 s on 4 vCPUs (AMD EPYC).", "r²SCAN+rVV10 single point, 5 runs (10 atoms): from 14 s (128 k-points, light settings) to 35 s (288 k-points) on 4 vCPUs (Intel Xeon), summing to 1.8 min.", "r²SCAN+rVV10 relaxation (10 atoms, 144 k-points, 5 steps): 5 s on 16 vCPUs (AMD EPYC).", "r²SCAN+rVV10 single point with band energies (10 atoms, 243 k-points, bands at 91 k-points): 23 s on 16 vCPUs (Intel Xeon).", "r²SCAN+rVV10 single point with density of states (10 atoms, 81 k-points, 648-point k-mesh for the density of states): 11 s on 16 vCPUs (Intel Xeon).", "r²SCAN+rVV10+SOC single point with density of states (10 atoms, 81 k-points, 648-point k-mesh for the density of states): 41 s on 16 vCPUs (Intel Xeon).", "Together these used 30 vCPU-minutes."]}}